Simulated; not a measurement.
{"formula": "NaLaTc2O8", "space_group": "I-4", "property": "effective masses", "method": {"name": "r²SCAN without spin–orbit coupling or phonons, as the bare bands' conductivity masses, averaged over each edge's carriers at 300 K", "program": "The DFT code and BoltzTraP2 26.3.1", "known_error": "We have no test on magnets or on bands as narrow as its holes', whose masses depend strongly on the functional, and whose real carriers often hop as small polarons."}, "notes": ["A carrier's mass is the harmonic mean over directions.", "The distance to the next band is the least at one k-point, among the states within 0.1 eV of the edge.", "A density-of-states mass is that of one band with both spins which would hold as many carriers.", "The moments are held in their order, which a real crystal may have lost at 300 K. Another order, even of nearly the same energy, can halve or double a heavy mass.", "Coordinates of k are in the reciprocal axes of the conventional cell.", "The remaining notes are on the crystal's structure and ground state.", "r²SCAN can choose the wrong magnetic order, or give one to a crystal that really has none."], "caution": "Some of these results are doubtful; see the notes after them.", "structure": {"cell": {"a": 5.336, "c": 11.627}, "sites": [["Na", "2a", 0, 0, 0], ["La", "2c", 0, 0.5, 0.25], ["Tc", "2b", 0, 0, 0.5], ["Tc", "2d", 0, 0.5, 0.75], ["O", "8g", 0.1441, 0.2425, 0.4198], ["O", "8g", 0.147, 0.7452, 0.8271]], "relaxed_in": "r²SCAN", "starting_structure": "a calculated one from the Alexandria database"}, "values": {"electron_mass_mₑ": 2.3, "electron_masses_by_direction_mₑ": {"in the ab plane": 1.7, "along c": 7.8}, "electron_density_of_states_mass_mₑ": 2.0, "effective_density_of_conduction_states_at_300_K_per_cm3": 6.9e+19, "conduction_bottom_at": "Γ", "distance_to_the_next_conduction_band_of_its_spin_eV": 0.35, "distance_to_the_conduction_bottom_of_the_other_spin_eV": 0.04, "hole_mass_mₑ": 15, "hole_masses_by_direction_mₑ": {"in the ab plane": 11, "along c": 49}, "hole_density_of_states_mass_mₑ": 12, "effective_density_of_valence_states_at_300_K_per_cm3": 1e+21, "valence_top_at": "near k = (0.27, 0.53, 0)", "distance_to_the_next_valence_band_of_its_spin_eV": 2.74, "distance_to_the_valence_top_of_the_other_spin_eV": 0.14}, "ground_state": {"method": "r²SCAN", "program": "dft", "energy_above_hull_meV_per_atom": 46, "magnetic_order": "ferrimagnetic"}, "notes_on_the_results": {"notes": ["The gap of these bands, 0.13 eV, is well under HSE06's, 1.46, but HSE06 can overstate the gaps of such compounds, so either may be the nearer.", "The real crystal may be a metal, without these band edges.", "The remaining notes are on the crystal's structure and ground state.", "Its opposed Tc moments are equal, as in an antiferromagnet, and it counts as ferrimagnetic only because no symmetry relates their sites.", "Without a U, the gap in r²SCAN of a compound with moments on an open d shell can be several times too narrow."]}, "run_times": {"this_property": ["r²SCAN single point with band energies, 6 runs (12 atoms, 600 k-points, spin-polarised): from 16 s (bands at 1 k-point) to 73 s (bands at 320 k-points) on 16 vCPUs (Intel Xeon), summing to 4.5 min.", "BoltzTraP2, band interpolation and Boltzmann transport (12 atoms, 5 bands, 295 irreducible k-points): 7 s on 4 vCPUs (Intel Xeon).", "Together these used 72 vCPU-minutes."]}}